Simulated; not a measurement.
{"formula": "Zr3Fe8In", "space_group": "R3m", "property": "magnetocrystalline anisotropy and orbital moments", "method": {"name": "r²SCAN with spin–orbit coupling, in the projected form, by second variation, summed by tetrahedra, without the spins' canting", "program": "dft", "known_error": "On 20 ferromagnetic metals in our tests, given their measured structures and orders, it had the measured easy direction for 16 and the anisotropy constant within a factor of two for 10, but another order can reverse its sign. r²SCAN has no unique form for spins that can tilt. On 60 random magnets with small cells, in the DFT code but with smearing, older PAW data and coarser k-meshes, the spin–orbit part in its multicollinear form, which we trust less, differed from the projected form's by a median of 21%, and had the other sign for 6."}, "notes": ["The anisotropy is for 0 K, and includes the dipolar energy. We haven't tested the orbital moments against measurements.", "An element's sites are numbered as they come in the structure.", "The remaining notes are on the crystal's structure and ground state.", "r²SCAN puts the magnetic metals Cr, Fe and Co too low in energy beside many of their compounds, so one that has been made can seem unstable, most of all where that element is among its competing phases.", "r²SCAN can give a metal moments that are too large, or that the real one lacks, and can choose the wrong order."], "values": {"anisotropy_constant_MJ_per_m3": -0.36, "anisotropy_energy_meV_per_magnetic_atom": -0.049, "easy_plane_at_right_angles_to": "c", "direction_is_clear_of_the_k_point_error": true, "field_that_turns_it_out_of_the_plane_T": 0.88, "spin_magnetisation_T": 1.02, "orbital_moments_μB": {"spins along c": {"Zr1": -0.026, "Zr2": -0.016, "Zr3": -0.019, "Fe1": 0.052, "Fe2": 0.042, "Fe3": 0.047, "Fe4": 0.048, "In": 0.002}, "spins along a": {"Zr1": -0.028, "Zr2": -0.018, "Zr3": -0.017, "Fe1": 0.052, "Fe2": 0.044, "Fe3": 0.046, "Fe4": 0.048, "In": 0.004}}}, "structure": {"cell": {"a": 5.002, "c": 24.546}, "sites": [["Zr", "3a", 0, 0, 0], ["Zr", "3a", 0, 0, 0.1265], ["Zr", "3a", 0, 0, 0.5037], ["Fe", "3a", 0, 0, 0.314], ["Fe", "3a", 0, 0, 0.8136], ["Fe", "9b", 0.1659, 0.8341, 0.3976], ["Fe", "9b", 0.1675, 0.8325, 0.8966], ["In", "3a", 0, 0, 0.6274]], "relaxed_in": "r²SCAN", "starting_structure": "a calculated one from the Alexandria database"}, "ground_state": {"method": "r²SCAN", "program": "dft", "energy_above_hull_meV_per_atom": 17, "magnetic_order": "ferrimagnetic"}, "notes_on_the_results": {"notes": ["Spin–orbit coupling is added to the collinear state by second variation. In r²SCAN the spin moments within atomic spheres are Zr1 −0.75, Zr2 −0.73, Zr3 −0.66, Fe1 2.52, Fe2 2.53, Fe3 2.52, Fe4 2.54, In −0.09 μB. The magnetic atoms are taken to be those of Fe1, Fe2, Fe3 and Fe4.", "The spins lie in the plane at right angles to c. Along c they cost 0.049 meV per magnetic atom more, so K = −0.357 MJ/m³, to within about 0.034 from the k-points and how they are summed.", "In meV per magnetic atom, the energy along a less that along c is made of −0.045 from spin–orbit coupling in second variation with smearing, −0.004 from removing the smearing and +0.000 from the dipolar fields between the atoms (without a sample's shape). Half the change in each element's spin–orbit energy is Zr −0.004, Fe −0.027, In −0.012. That splits what two elements cause together equally between them, and would add up to the first part if second order were exact.", "Orbital moments are means over a site's atoms, projected on orthogonalised (Löwdin) atomic orbitals, in second variation, and positive where parallel to the atom's spin.", "As a magnet it has no easy axis, and so no magnetic hardness.", "The dipolar part is summed over the spin density of the run without spin–orbit coupling. It leaves out each atom's field on itself, taking an atom to be all the points that lie nearest to it.", "In its projected form, r²SCAN sees the spin density only along the direction that is being tested, so a tilt of the spins away from that direction has no exchange field. Symmetry lets the spins cant when they lie along some of these directions. The projected form leaves out the energy of that canting, which can exceed the whole anisotropy, and reverse its sign.", "The finest k-mesh has 6,912 points. The directions' energies are summed on it by tetrahedra, which have no smearing but converge more slowly with the k-mesh. The density, the spin and orbital moments and the elements' shares have a Gaussian smearing of 0.1 eV. The PAW data and the cutoff, of 561 eV, are the defaults of the DFT code."]}, "run_times": {"this_property": ["r²SCAN single point (12 atoms, 256 k-points, spin-polarised): 44 s on 4 vCPUs (Intel Xeon).", "NumPy and SciPy, dipolar sum over the spin density: 7 s on 4 vCPUs (Intel Xeon).", "r²SCAN single point with force-theorem magnetic anisotropy, continued from the converged state, 2 runs (12 atoms, 256 k-points, spin-polarised): 9.1 min (2,048-point k-mesh for the non-self-consistent bands) and 21 min (6,912-point k-mesh for the non-self-consistent bands) on 4 vCPUs (Intel Xeon).", "Together these used 2.1 vCPU-hours."]}}